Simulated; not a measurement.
{"formula": "LaPd2Au", "space_group": "Pmma", "property": "optical response and colour of a metal", "method": {"name": "r²SCAN", "program": "dft", "known_error": "In our tests on 21 metals, its reflectance near 633 nm missed the measured one by 4 percentage points in the median, but by 19 to 28 in copper, TiN and AuAl₂, and in an earlier test by 38 in VN."}, "notes": ["The spectrum is that of independent particles, without local fields or spin–orbit coupling. The free electrons' damping isn't calculated, but taken as 0.1 eV. The transitions between bands are smeared by 0.1 eV, and their lifetimes, which would smooth peaks and dips, are left out.", "A reflectance is a flat surface's at normal incidence, and the colour is that of its mirror reflection in daylight. They and ε are means over polarisations. The film is free-standing and has that mean ε, and the sunlight is AM1.5G. The sphere is far smaller than the wavelength, and a value for a range is a mean over photon energy.", "r²SCAN puts the filled d bands of Au too high, so any transitions from them begin too low, in a true metal by some tenths of an eV. r²SCAN misplaces the f levels of La, so the transitions from or to them are unreliable.", "The lowest plasmon is taken as the first energy at which ε₁ rises through zero with an ε₂ under 2, or under 5 if that zero is sharp. The strongest peak of energy loss can lie far higher. Over 8 eV ε₁ often grazes zero, so the plasmon can be many eV wide, and another zero could have counted. Its energy hasn't been tested against measurement."], "structure": {"cell": {"a": 5.408, "b": 4.368, "c": 6.974}, "sites": [["La", "2e", 0.25, 0, 0.2911], ["Pd", "2b", 0, 0.5, 0], ["Pd", "2e", 0.25, 0, 0.866], ["Au", "2f", 0.25, 0.5, 0.624]], "relaxed_in": "r²SCAN", "starting_structure": "a calculated one from the Alexandria database"}, "values": {"unscreened_plasma_energy_of_free_electrons_eV": 3.28, "least_unscreened_plasma_energy_over_polarisations_eV": 3.21, "polarisation_of_plasmon_and_onset": "none, as they are those of the mean ε", "lowest_plasmon_eV": 9.89, "interband_onset_eV": null, "reflectance_percent": {"450 nm": 47, "550 nm": 50, "633 nm": 55, "650 nm": 55}, "permittivity_at_633_nm": {"ε1": -1.1, "ε2": 19}, "interband_ε2": {"0.5 eV": 63, "0.75 eV": 43, "1 eV": 32, "1.25 eV": 27, "1.5 eV": 23, "2 eV": 18, "3 eV": 13, "5 eV": 7.0}, "plasmonic_quality_−ε1/ε2_at_633_nm": 0.06, "colour_CIELAB": {"L*": 76, "a*": 2, "b*": 4, "C*": 4}, "sunlight_absorbed_by_an_opaque_piece_percent": 44, "daylight_through_a_10_nm_film_percent": 27, "width_of_hyperbolic_range_eV": 0.0, "absorption_of_a_small_sphere_in_water_um2_per_um3": {"400 to 700 nm": 17, "700 to 1350 nm": 5.6}, "mean_interband_ε2_from_800_to_2500_nm": 36}, "ground_state": {"method": "r²SCAN", "program": "dft", "energy_above_hull_meV_per_atom": 22, "magnetic_order": "none"}, "notes_on_the_results": {"notes": ["The free electrons' plasma energy is 3.28 eV (3.2 along a, 3.4 along b and 3.2 along c). The mean ε₁ first rises through zero at 1.41 eV, but with an ε₂ of 24 that is too damped to count as a plasmon. The lowest zero that is sharp, or has little loss, is the plasmon at 9.89 eV.", "The mean ε₂ of the transitions between bands is already over 1 at 0.3 eV, the lowest energy that is looked at, so no onset is given. A clear window, in which it stays under 1 just above the plasmon, is looked for only where the plasmon lies under 5 eV.", "At 633 nm, by axis, ε is 3.2 + 22i along a, −1.0 + 18i along b and −5.4 + 17i along c. Depending on the polarisation, it reflects 53% along a, 53% along b and 58% along c, a contrast of 5 points.", "The absorption of a small sphere of it in water has no strong, clear peak between 0.5 and 5 eV, but rises to 68 μm² per μm³ by 5 eV. The sphere's plasmon needs ε₁ near −3.5 and a small ε₂.", "From 0.87 eV to 3.18 eV, ε₁ is negative for one polarisation and positive for another, and that is the widest of several such stretches. But to count as hyperbolic it has to be larger in size than ε₂ in both, and no such range is 0.05 eV wide. Within that stretch it comes nearest at 1.83 eV, where ε is 4.6 + 21i along a, −0.71 + 20i along b and −4.6 + 20i along c."]}, "run_times": {"this_property": ["r²SCAN single point with independent-particle optics (8 atoms, 400 k-points, 92 empty bands, k·p interpolation between the k-points): 45 min on 4 vCPUs (AMD EPYC)."]}}